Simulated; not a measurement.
{"formula": "Cu2Zn3", "space_group": "Imma", "property": "orbital make-up of the electronic states", "method": {"name": "r²SCAN, with Löwdin's projections of the states", "program": "our DFT code", "known_error": "In our tests on 61 crystals, our DFT code and VASP agreed within 0.05 eV on a centre and 1 point on a share nine times in ten, but another choice of orbitals often changes a share by 10 to 60% of itself, and typically moves a centre by 0.1 eV, or by 0.3 for an early metal's d and 0.7 for a metal's p."}, "notes": ["Our DFT code projects the states on free atoms' orbitals, made orthogonal by Löwdin's method, and our own script averages over energy, so counts and shares are approximate.", "A shell's centre is the mean energy of the middle 80% of its filled states, over all its element's atoms, and its marks are the means around their 10% and 90% points. Its count includes its share of the bonds, so a formally empty shell has one too.", "In our tests against measurement (in arXiv:1505.05245 and arXiv:2007.11150), r²SCAN put the d states of Zn and Cd 1.6 to 3.2 eV too high.", "Energies are from the Fermi level, and states are counted down to −12 eV, or −17 for Zn 3d. A shell may have gaps between its marks, so its centre is a mean and needn't be a level. Weight in a distant band can pull a mark far out, and the centre too.", "Densities of states are of both spins, and are converged to about 5%, except beside narrow peaks and in dips. Those at the Fermi level are averaged over about 0.1 eV, so beside a steep edge they take in its tail."], "caution": "Some of these results are doubtful; see the notes after them.", "structure": {"cell": {"a": 3.897, "b": 6.234, "c": 11.212}, "sites": [["Cu", "4e", 0, 0.25, 0.1773], ["Cu", "4e", 0, 0.25, 0.4765], ["Zn", "4a", 0, 0, 0], ["Zn", "8h", 0, 0.048, 0.6721]], "relaxed_in": "r²SCAN", "starting_structure": "a calculated one from the Alexandria database"}, "values": {"filled_shells": {"Cu 3d": {"electrons_per_atom": 9.8, "centre_eV": -3.46, "lower_mark_eV": -4.6, "upper_mark_eV": -2.6}, "Zn 3d": {"electrons_per_atom": 10.0, "centre_eV": -7.61, "lower_mark_eV": -8.1, "upper_mark_eV": -7.0}}, "states_at_the_fermi_level_per_eV_per_atom": 0.24, "mean_states_per_eV_per_atom_in_ranges_from_the_fermi_level": {"−1.5 to 0 eV": 0.31, "−0.3 to 0 eV": 0.25, "0 to 0.3 eV": 0.23, "0 to 1.5 eV": 0.24}, "shares_at_the_fermi_level_percent": {"Cu 3d": 10, "Zn 3d": 1, "the rest": 88}, "states_at_the_fermi_level_per_eV_per_atom_of_its_element": {"Cu 3d": 0.062, "Zn 3d": 0.005}}, "ground_state": {"method": "r²SCAN", "program": "our DFT code", "energy_above_hull_meV_per_atom": 70, "magnetic_order": "none"}, "notes_on_the_results": {"notes": ["Within 1.5 eV of the Fermi level the density of states, per eV and atom and averaged over about 0.1 eV, is highest (0.38) at −1.20 eV. Within 1.5 eV of the Fermi level it is lowest (0.19) at the upper end of that range.", "The rest of the states lies in shells that aren't named, such as most elements' outer s, or in no orbital, as between the atoms. At the Fermi level it is so large that the named shells are a poor description. Most metals' empty p shells aren't projected on, so their neighbours' counts and shares take in part of that weight.", "The remaining notes are on the crystal's structure and ground state.", "The crystal's relaxation began in space group C2/c with 10 atoms in the primitive cell, and ended within 0.03 Å of the higher symmetry of space group Imma.", "Another structure of this formula, one from Alexandria in space group Fdd2, lies 10 meV per atom below the crystal."]}, "run_times": {"this_property": ["Our DFT code, r²SCAN single point with density of states (10 atoms, 10×10×10 k-mesh, 18×18×18 k-mesh for the density of states): 71 s on 16 vCPUs (Intel Xeon)."]}}